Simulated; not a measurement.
{"formula": "Co2ZnAl", "space_group": "P4/mmm", "property": "magnetic ground state among collinear orders", "method": {"name": "r²SCAN", "program": "dft", "known_error": "On metals of V to Ni other than oxides and halides in our tests, it told rightly whether a magnet has a net moment or is an antiferromagnet in 82 of 96, made strong magnets' net moments 14% too large on average, and gave moments to 13 of 22 that have no magnetic order. Its competing phases and elements may have used any of our builds. Put on one zero, their energies agreed within 0.13 meV per atom in nine of ten, but about one magnetic run in fifty ended in another state."}, "notes": ["The moments are spins alone, and a site's is that within a sphere whose radius is about 0.4 of its atom's shortest bond.", "r²SCAN puts the magnetic metals Cr, Fe and Co too low in energy beside many of their compounds, so one that has been made can seem unstable, most of all where that element is among its competing phases.", "Plain r²SCAN's moments in the antiferromagnetic metals that we tested were about right where the measured ones are large, but 1 to 2 μB too high where those are about 2 μB or less. Plain r²SCAN also gives moments, small or large, to many metals that have no magnetic order."], "caution": "Some of these results are doubtful; see the notes after them.", "structure": {"cell": {"a": 2.834, "c": 5.736}, "sites": [["Co", "2g", 0, 0, 0.2533], ["Zn", "1c", 0.5, 0.5, 0], ["Al", "1d", 0.5, 0.5, 0.5]], "relaxed_in": "r²SCAN", "starting_structure": "a calculated one from the Alexandria database"}, "values": {"magnetic_order": "antiferromagnetic", "kind_of_order_is_decided_in_this_method": true, "net_moment_μB_per_formula_unit": 0.0, "site_moments_μB": {"Co": [0.82, -0.82]}, "list_of_orders": [{"order": "the ground state's order (spins opposed in none of the Co–Co pairs at 2.79 Å, all at 2.83 Å and all at 2.88 Å)", "energy_meV_per_magnetic_atom": -11.5}, {"order": "spins opposed in none of the Co–Co pairs at 2.79 Å, none at 2.83 Å and all at 2.88 Å (0.2 μB on Co)", "energy_meV_per_magnetic_atom": -1.9}, {"order": "spins opposed in none of the Co–Co pairs at 2.79 Å, half at 2.83 Å and all at 2.88 Å (0.4 μB on Co)", "energy_meV_per_magnetic_atom": -1.8}, {"order": "no moments", "energy_meV_per_magnetic_atom": 0}]}, "ground_state": {"method": "r²SCAN", "program": "dft", "energy_above_hull_meV_per_atom": 88}, "notes_on_the_results": {"notes": ["By their coarse meshes of k-points, the list's energies can be several meV off.", "Spins are opposed in 4/5 of the Co–Co pairs at 2.83 Å and in all at 2.91 Å. The spins form (111) layers 1.0 Å apart, two up and two down.", "This is the lowest state found from 14 collinear starts. The list's distances and energies, per Co, are from rougher runs with fewer k-points, on the structure relaxed from parallel spins. With the two compared states relaxed and with the full k-points, this state lies 13.2 meV per Co below the state without moments."]}}